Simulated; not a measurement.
{"formula": "BiTiRuO6", "space_group": "P312", "property": "relaxed structure and formation energy", "method": {"name": "r²SCAN", "program": "dft", "known_error": "On oxides and halides in our tests, it missed measured formation enthalpies by 0.07 eV per atom and volumes by 1% on average. Its competing phases and elements may have used any of our builds. Put on one zero, their energies agreed within 0.13 meV per atom in nine of ten, but about one magnetic run in fifty ended in another state."}, "notes": ["A learned potential took the relaxation's first steps, and DFT finished it. No distortion of lower symmetry was looked for, except any that an order of spins or orbitals brings, so the crystal may be unstable against one.", "The values with spin–orbit coupling rest on a further run, with no atom moved and the spins started along c. All the others leave it out. In our tests on four compounds of Pb, formation energies lay 0.12 eV per atom below measured enthalpies on average without the coupling, and 0.03 below with it.", "The hull is built from a list of measured and predicted phases of these elements, in the same method. Most of those were relaxed by a learned potential and then loosely by DFT, which in a few left the potential's cell as it was.", "In our tests the cohesive energies of 22 transition metals missed by 0.4 eV per atom on average, and a compound carries its elements' errors in proportion.", "Without spin–orbit coupling, which lowers free atoms of Tl, Pb, Bi and Po, the cohesive energy is too high.", "Our list of phases has no other structure of this formula, so none was compared.", "Its gap is called direct or indirect in the zone of the magnetic cell, which is twice as large as the crystal's primitive cell and folds its bands.", "With spin–orbit coupling a gap in r²SCAN is usually too narrow, so it needn't be nearer the real one than the gap without.", "The magnetic orders were compared without spin–orbit coupling, which is strong on Ru, and can change which is lowest.", "r²SCAN can choose the wrong magnetic order, or give one to a crystal that really has none."], "caution": "Some of these results are doubtful; see the notes after them.", "values": {"formation_energy_eV_per_atom": -1.907, "energy_above_hull_meV_per_atom": 0, "cohesive_energy_eV_per_atom": 5.27, "band_gap_eV": 0.73, "gap_is_direct": true, "least_direct_gap_eV": 0.73, "density_g_per_cm3": 6.63, "volume_Å3_per_atom": 12.63, "magnetic_order": "antiferromagnetic", "kind_of_order_is_decided_in_this_method": true, "net_moment_μB_per_formula_unit": 0.0, "formation_energy_with_spin_orbit_eV_per_atom": -1.848, "band_gap_with_spin_orbit_eV": 0.53, "dimensions_of_bonding": 3, "is_polar": false, "nearest_neighbours_Å": {"Ru–O": 1.95, "Ti–O": 1.96, "Bi–O": 2.36}, "neighbours": {"Bi": "6 O at 2.36 Å [BiO₆ octahedron]", "Ti": "6 O at 1.96 Å [TiO₆ octahedron, angles 81 to 94°]", "Ru": "6 O at 1.95 Å [RuO₆ octahedron, angles 81 to 94°]", "O": "1 Ru at 1.95 Å, 1 Ti at 1.96 Å (Ru–O–Ti 99°) and 1 Bi at 2.36 Å"}, "shortest_distances_of_other_pairs_Å": {"Ti–Ru": 2.97, "Bi–Ti": 3.87, "Bi–Ru": 3.87}, "lowest_mixture_of_other_formulas": [{"formula": "BiRuO4", "space_group": "P2_1/c", "share_of_atoms": 0.667, "formation_energy_eV_per_atom": -1.193, "structure_is_from": "Alexandria"}, {"formula": "TiO2", "space_group": "I4_1/amd", "share_of_atoms": 0.333, "formation_energy_eV_per_atom": -3.326, "structure_is_from": "the Materials Project"}], "energy_above_that_mixture_meV_per_atom": -3}, "structure": {"cell": {"a": 5.147, "c": 4.957}, "sites": [["Bi", "1a", 0, 0, 0], ["Ti", "1d", "1/3", "2/3", 0.5], ["Ru", "1f", "2/3", "1/3", 0.5], ["O", "6l", 0.3692, 0.0012, 0.2837]], "relaxed_in": "r²SCAN", "before_relaxation": {"source": "a calculated one, made by putting other elements into a structure from the Materials Project or the Crystallography Open Database and relaxing it with the learned potential PET-OMat", "space_group": "P312", "cell": {"a": 5.174, "c": 5.04}, "sites": [["Bi", "1a", 0, 0, 0], ["Ti", "1d", "1/3", "2/3", 0.5], ["Ru", "1f", "2/3", "1/3", 0.5], ["O", "6l", 0.3678, 0.0017, 0.2844]]}}, "notes_on_the_results": {"notes": ["Through its 6 O, Bi shares corners with 6 Ti and 6 Ru. Through its 6 O, Ti shares edges with 3 Ru, and corners with 6 Bi. Through its 6 O, Ru shares edges with 3 Ti, and corners with 6 Bi.", "The formation energy is relative to rhombohedral Bi, ω-Ti (lower in r²SCAN than its usual form), hcp Ru and O₂ molecules.", "The TiO₂ in the mixture lies 14 meV per atom below its usual form, which is in space group P4_2/mnm (COD 9001681).", "Spin–orbit coupling changes the gap by at most a third, and on average narrows the direct gaps by under a third of the least one, so the bands are taken not to be inverted by it.", "Without a U, the gap in r²SCAN of a compound with moments on an open d shell can be several times too narrow."]}, "run_times": {"relaxation_and_ground_state": ["r²SCAN single point, 8 runs: from 7 s (9 atoms, 96 k-points, spin-polarised) to 23 s (9 atoms, 392 k-points, spin-polarised) on 4 vCPUs (AMD EPYC), summing to 1.8 min.", "r²SCAN single point, 5 runs (spin-polarised): from 10 s (18 atoms, 96 k-points, light settings) to 25 s (36 atoms, 48 k-points, light settings) on 16 vCPUs (AMD EPYC), summing to 74 s.", "r²SCAN relaxation (9 atoms, 6×6×6 k-mesh, spin-polarised, 6 steps): 10 s on 16 vCPUs (AMD EPYC).", "r²SCAN single point with band energies, 3 runs (18 atoms, spin-polarised): from 11 s (72 k-points, bands at 11 k-points) to 47 s (180 k-points, bands at 160 k-points) on 16 vCPUs (AMD EPYC), summing to 76 s.", "r²SCAN+SOC single point with band energies, 2 runs (18 atoms, 72 k-points): 82 s (bands at 11 k-points) and 3.5 min (with a search for the band edges over many further k-points) on 16 vCPUs (AMD EPYC).", "Together these used 2.1 vCPU-hours."]}}